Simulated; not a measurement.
{"formula": "ScIn3", "space_group": "Pm-3m", "property": "phonon spectrum", "method": {"name": "harmonic phonons by finite displacements in r²SCAN", "program": "The DFT code for the forces and phonopy 4.13 for the interpolation, with our own scripts for the force constants and sums", "known_error": "In our tests on crystals that r²SCAN makes metals without moments, the entropy at 298 K was typically 2% from the measured one and at worst 13% too low (13 crystals), the highest optical frequency at Γ, without any longitudinal shift, typically 4% and at worst 14% (14), and the zone's boundary wasn't tested."}, "notes": ["The force constants are from frozen waves at 6 distinct wavevectors, on a superlattice that is at least 15 Å across.", "The electrons are smeared by 0.15 eV, which weakens any anomaly that comes from the Fermi surface.", "The sums over the modes are given whether or not the crystal survives to each temperature, and leave out anharmonicity, thermal expansion and the electrons' part.", "The k-points can move a metal's low modes far: in our tests a denser mesh raised one by half in one metal, and made a large imaginary one real in another.", "An instability that the Fermi surface causes between the calculated wavevectors could be missed, as could a weak one to a uniform strain.", "The Debye temperature is that of a Debye spectrum with the same mean frequency, and can lie far from the usual one, which rests on the sound waves.", "The dispersion's lines are in the reciprocal axes of the conventional cell, and run from Γ up to the wave that doubles the primitive cell. A point with * is interpolated, which is least sure for the lowest branches, and can make a real mode imaginary."], "structure": {"cell": {"a": 4.491}, "sites": [["Sc", "1a", 0, 0, 0], ["In", "3c", 0, 0.5, 0.5]], "relaxed_in": "r²SCAN", "starting_structure": "a measured one from the Crystallography Open Database"}, "values": {"has_imaginary_modes": false, "highest_frequency_cm-1": 197, "optical_frequencies_at_gamma_cm-1": [89, 89, 89, 115, 115, 115, 191, 191, 191], "frequencies_at_zone_boundary_cm-1": {"R": [55, 55, 69, 69, 69, 100, 100, 100, 147, 197, 197, 197], "X": [66, 66, 72, 72, 101, 110, 113, 124, 124, 154, 173, 173], "M": [66, 69, 88, 88, 96, 96, 104, 126, 130, 160, 175, 175]}, "dispersion_cm-1": {"(ζ, 0, 0)": {"ζ = 0": [0, 0, 0, 89, 89, 89, 115, 115, 115, 191, 191, 191], "ζ = 1/8*": [15, 15, 35, 90, 90, 91, 115, 115, 117, 188, 190, 190], "ζ = 1/4*": [33, 33, 67, 89, 89, 96, 117, 117, 119, 178, 185, 185], "ζ = 3/8*": [52, 52, 82, 82, 93, 100, 118, 121, 121, 163, 178, 178], "ζ = 1/2": [66, 66, 72, 72, 101, 110, 113, 124, 124, 154, 173, 173]}, "(ζ, ζ, 0)": {"ζ = 0": [0, 0, 0, 89, 89, 89, 115, 115, 115, 191, 191, 191], "ζ = 1/8*": [23, 24, 48, 90, 91, 93, 112, 115, 121, 185, 188, 188], "ζ = 1/4": [46, 51, 87, 88, 94, 101, 102, 115, 130, 173, 177, 181], "ζ = 3/8*": [62, 76, 79, 90, 91, 95, 113, 122, 130, 164, 171, 176], "ζ = 1/2": [66, 69, 88, 88, 96, 96, 104, 126, 130, 160, 175, 175]}, "(ζ, ζ, ζ)": {"ζ = 0": [0, 0, 0, 89, 89, 89, 115, 115, 115, 191, 191, 191], "ζ = 1/8*": [29, 29, 59, 89, 93, 93, 112, 112, 124, 180, 188, 188], "ζ = 1/4*": [55, 55, 84, 95, 95, 102, 102, 104, 138, 150, 185, 185], "ζ = 3/8*": [62, 62, 75, 80, 80, 97, 98, 98, 144, 176, 191, 191], "ζ = 1/2": [55, 55, 69, 69, 69, 100, 100, 100, 147, 197, 197, 197]}}, "density_of_states": {"bin_width_cm-1": 10, "percent_of_modes": [0, 0, 1, 1, 2, 3, 8, 7, 11, 17, 6, 9, 5, 4, 1, 2, 5, 8, 9, 1]}, "mean_frequency_cm-1": 112, "mean_frequency_by_element_cm-1": {"Sc": 159, "In": 97}, "debye_temperature_of_the_mean_frequency_K": 216, "widest_gap_cm-1": 0, "zero_point_energy_meV_per_atom": 20.9, "vibrational_free_energy_meV_per_atom": {"50 K": 20, "100 K": 14, "200 K": -13, "298 K": -52, "600 K": -215, "1000 K": -491}, "vibrational_entropy_J_per_K_mol_atoms": {"50 K": 6.4, "100 K": 17.7, "200 K": 32.9, "298 K": 42.5, "600 K": 59.7, "1000 K": 72.4}, "isochoric_heat_capacity_J_per_K_mol_atoms": {"50 K": 11.9, "100 K": 19.9, "200 K": 23.5, "298 K": 24.3, "600 K": 24.8, "1000 K": 24.9}, "isochoric_specific_heat_at_298_K_J_per_g_K": 0.249, "mean_on_site_force_constant_N_per_m": {"Sc": 71, "In": 70}, "rms_displacement_along_one_axis_at_298_K_Å": {"Sc": 0.104, "In": 0.104}, "rms_displacement_along_one_axis_at_0_K_Å": {"Sc": 0.051, "In": 0.042}}, "ground_state": {"method": "r²SCAN", "program": "dft", "energy_above_hull_meV_per_atom": 0, "magnetic_order": "none"}, "notes_on_the_results": {"notes": ["The zone's boundary is listed only where a wave doubles the cell. The softest mode there has 100% of its kinetic energy on In. In moves furthest.", "The spectrum has no gap wider than 6 cm⁻¹."]}, "run_times": {"this_property": ["r²SCAN single point, 5 runs: from 15 s (4 atoms, 2,048 k-points) to 4.0 min (16 atoms, 512 k-points) on 4 vCPUs, summing to 11 min.", "r²SCAN single point, 4 runs: from 36 s (8 atoms, 1,024 k-points) to 92 s (16 atoms, 512 k-points) on 16 vCPUs (AMD EPYC), summing to 4.2 min.", "r²SCAN single point, 2 runs: 4 s (8 atoms, 1,024 k-points) and 6 s (16 atoms, 512 k-points) on one H100 GPU.", "phonopy, phonon spectrum and thermal properties from given force constants (4 atoms): 2 s on 4 vCPUs (Intel Xeon).", "phonopy, phonon density of states from given force constants (4 atoms): 2 s on 4 vCPUs (AMD EPYC).", "phonopy, phonon dispersion from given force constants (4 atoms): 1 s on 4 vCPUs (Intel Xeon).", "Together these used 1.9 vCPU-hours and 10 s of an H100."]}}